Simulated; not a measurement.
{"formula": "V6WRu5", "space_group": "Cmmm", "property": "Mössbauer parameters", "of": {"nucleus": "99Ru"}, "method": {"name": "r²SCAN", "program": "dft", "known_error": "In our tests its isomer shifts missed 11 measured ones by 0.06 mm/s on average, of a range of 1.9."}, "notes": ["The parameters are for atoms at rest. Velocities are for the γ ray of 89.4 keV. The coupling is eQVzz, for the excited level's tabulated quadrupole moment Q of +231 mb (Stone, IAEA, INDC(NDS)-0833, 2021). A site's number counts its element's sites in the structure's order.", "The hyperfine field rests on the calculated magnetic order, leaves out its orbital and dipolar parts, which can be as large, and isn't given as a value. In our tests on two oxides, with parallel spins, it was 0.9 and 2.9 times the measured one.", "The isomer shift is against Ru metal, from the density at the nucleus by a straight line that is fitted to the measured shifts of 11 sites. Four of those are complex ions, which we calculated in salts of our own choice. We haven't compared this nucleus's calculated couplings with measured ones.", "Spin–orbit coupling is left out, which can move the gradients at and beside W. In our tests it moved some heavy elements' by next to nothing, and Bi's in Bi₂Se₃ by over half.", "The gradients are those of the magnetic state, whose order, uneven filling of the orbitals or slight distortion can give a site a gradient or an asymmetry that the structure's symmetry forbids.", "The remaining notes are on the crystal's structure and ground state.", "r²SCAN can give a metal moments that are too large, or that the real one lacks, and can choose the wrong order."], "structure": {"cell": {"a": 4.245, "b": 12.766, "c": 6.008}, "sites": [["V", "4k", 0, 0, 0.2494], ["V", "8n", 0, 0.3349, 0.2494], ["W", "2b", 0.5, 0, 0], ["Ru", "2c", 0.5, 0, 0.5], ["Ru", "4i", 0, 0.1696, 0], ["Ru", "4j", 0, 0.1677, 0.5]], "relaxed_in": "r²SCAN", "starting_structure": "a calculated one from the Alexandria database"}, "values": {"sites": {"Ru1": {"isomer_shift_mm_per_s": 0.11, "quadrupole_coupling_mm_per_s": -0.48, "Vzz_1e21_V_per_m2": -6.25, "asymmetry": 0.09, "Vzz_axis": "along c", "contact_hyperfine_field_T": null}, "Ru2": {"isomer_shift_mm_per_s": 0.1, "quadrupole_coupling_mm_per_s": 0.23, "Vzz_1e21_V_per_m2": 2.99, "asymmetry": 0.02, "Vzz_axis": "along c", "contact_hyperfine_field_T": null}, "Ru3": {"isomer_shift_mm_per_s": 0.05, "quadrupole_coupling_mm_per_s": 0.07, "Vzz_1e21_V_per_m2": 0.9, "asymmetry": 0.01, "Vzz_axis": "along c", "contact_hyperfine_field_T": null}}, "mean_isomer_shift_mm_per_s": 0.08}, "ground_state": {"method": "r²SCAN", "program": "dft", "energy_above_hull_meV_per_atom": 20, "magnetic_order": "ferromagnetic"}, "notes_on_the_results": {"notes": ["At Ru1 the calculation gives a contact hyperfine field of −3.4 T, counted as positive along the crystal's net spin moment.", "At Ru2 the calculation gives a contact hyperfine field of −4.4 T, counted as positive along the crystal's net spin moment.", "At Ru3, a coarser mesh of k-points changes the quadrupole coupling by 0.01 mm/s.", "At Ru3 the calculation gives a contact hyperfine field of −3.7 T, counted as positive along the crystal's net spin moment.", "By Löwdin's projections, Ru1's d orbitals hold 7.32 electrons, and dxy + dx²−y² − (dxz + dyz)/2 − dz² is −0.03, with z along the axis of Vzz; Ru2's d orbitals hold 7.32 electrons, and dxy + dx²−y² − (dxz + dyz)/2 − dz² is 0.00, with z along the axis of Vzz; Ru3's d orbitals hold 7.36 electrons, and dxy + dx²−y² − (dxz + dyz)/2 − dz² is +0.02, with z along the axis of Vzz. These counts move charge from anions to cations, so they compare only between sites with like neighbours, and to about 0.03 electron. A positive imbalance makes Vzz more positive, but uneven p orbitals, which aren't counted, often outweigh it."]}, "run_times": {"this_property": ["r²SCAN single point with electric field gradients, 2 runs (12 atoms, spin-polarised): 42 s (540 k-points) and 74 s (1,152 k-points) on 16 vCPUs (AMD EPYC).", "r²SCAN single point (12 atoms, 540 k-points, spin-polarised): 48 s on 16 vCPUs (AMD EPYC).", "Together these used 44 vCPU-minutes."]}}